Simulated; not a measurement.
{"formula": "C2H12F6N2O6P2U2", "space_group": "P-1", "property": "infrared spectrum", "method": {"name": "r²SCAN+rVV10, from the harmonic vibrations at Γ and the Born charges, with those charges from Berry phases, and with the electronic permittivity in HSE06", "program": "dft", "known_error": "In our tests of r²SCAN on 200 measured infrared and Raman lines of 41 crystals, half of the frequencies were within 1.6% and nine in ten within 7%, soft ones worst, but no intensity was compared with a measurement; none of those tests was on a magnet."}, "notes": ["In our tests HSE06's electronic permittivity was 5% below the measured one in MnO, and 7 to 25% below PBEsol+U's in four oxides.", "By symmetry, the optical modes are 48Ag, seen in Raman spectra alone; and 45Au, seen in infrared spectra alone.", "Only a few kinds of bond are examined in naming a mode's motion, so it may also stretch others.", "The lines are at their harmonic, transverse frequencies. Stability away from Γ wasn't calculated. Intensities are areas, averaged over directions and for a mole of the formula as it's written. A relative one has the largest as 100, and is null where symmetry forbids the line. Only the main shares of the kinetic energy are given.", "Harmonic stretches of bonds to H lie several per cent above the real ones.", "The values leave out spin–orbit coupling.", "The remaining notes are on the crystal's structure and ground state.", "A partly filled 5f shell has several states in r²SCAN, and a calculation can end in one that is up to 0.1 eV per atom above the lowest, with another gap and another ranking of the magnetic orders.", "The ground state's moments on uranium are the spins alone, without the orbital moments that spin–orbit coupling brings. The real moments on uranium, and their order, may be quite different, or they may vanish.", "r²SCAN puts the filled 5f levels of uranium too high and the empty ones too low, so the real gap may be much wider than r²SCAN's.", "With spin–orbit coupling a gap in r²SCAN+rVV10 is usually too narrow, so it needn't be nearer the real one than the gap without.", "r²SCAN+rVV10 can choose the wrong magnetic order, or give one to a crystal that really has none."], "caution": "Some of these results are doubtful; see the notes after them.", "structure": {"cell": {"a": 6.305, "b": 7.205, "c": 7.768, "alpha": 90.41, "beta": 106.42, "gamma": 110.98}, "sites": [["N", "2i", 0.0955, 0.4336, 0.3087], ["H", "2i", -0.05, 0.2752, 0.4973], ["H", "2i", 0.0135, 0.3168, 0.2067], ["H", "2i", 0.1192, 0.5663, 0.2529], ["H", "2i", 0.2323, 0.6141, 0.6502], ["H", "2i", 0.2639, 0.4394, 0.3755], ["H", "2i", 0.3766, 0.1069, 0.4382], ["U", "2i", 0.4126, 0.2249, 0.8939], ["C", "2i", 0.0522, 0.5921, 0.5683], ["P", "2i", 0.2315, 0.0023, 0.2676], ["O", "2i", 0.0232, 0.0787, 0.7214], ["O", "2i", 0.2634, 0.156, 0.1329], ["O", "2i", 0.3115, 0.8321, 0.2356], ["F", "2i", 0.2805, 0.4904, 0.9556], ["F", "2i", 0.3128, 0.879, 0.8835], ["F", "2i", 0.4185, 0.3893, 0.6597]], "relaxed_in": "r²SCAN+rVV10", "starting_structure": "a measured one from the Crystallography Open Database"}, "values": {"infrared_active_lines": 45, "strongest_line_cm-1": 1054, "its_intensity_km_per_mol": 2172, "total_intensity_km_per_mol": 16062, "highest_polar_longitudinal_frequency_cm-1": 3411, "lines": [{"frequency_cm-1": 64, "symmetry": "Ag", "relative_intensity": null, "raman_active": true, "kinetic_energy": "O 44%, F 21%, U 16%"}, {"frequency_cm-1": 81, "symmetry": "Au", "relative_intensity": 6, "raman_active": false, "kinetic_energy": "N 37%, C 27%, H 21%", "motion": "shifts C₂H₁₀N₂ groups"}, {"frequency_cm-1": 84, "symmetry": "Ag", "relative_intensity": null, "raman_active": true, "kinetic_energy": "U 76%"}, {"frequency_cm-1": 92, "symmetry": "Ag", "relative_intensity": null, "raman_active": true, "kinetic_energy": "U 58%, O 16%"}, {"frequency_cm-1": 111, "symmetry": "Au", "relative_intensity": 0, "raman_active": false, "kinetic_energy": "O 41%"}, {"frequency_cm-1": 115, "symmetry": "Ag", "relative_intensity": null, "raman_active": true, "kinetic_energy": "F 36%, O 27%"}, {"frequency_cm-1": 118, "symmetry": "Ag", "relative_intensity": null, "raman_active": true, "kinetic_energy": "U 35%, F 21%, O 19%"}, {"frequency_cm-1": 123, "symmetry": "Au", "relative_intensity": 6, "raman_active": false, "kinetic_energy": "F 59%, U 17%"}, {"frequency_cm-1": 137, "symmetry": "Ag", "relative_intensity": null, "raman_active": true, "kinetic_energy": "O 39%, N 17%, H 17%"}, {"frequency_cm-1": 141, "symmetry": "Au", "relative_intensity": 3, "raman_active": false, "kinetic_energy": "O 31%, C 22%, N 17%"}, {"frequency_cm-1": 152, "symmetry": "Au", "relative_intensity": 6, "raman_active": false, "kinetic_energy": "O 53%, U 16%, F 15%"}, {"frequency_cm-1": 160, "symmetry": "Ag", "relative_intensity": null, "raman_active": true, "kinetic_energy": "F 63%, N 19%"}, {"frequency_cm-1": 163, "symmetry": "Ag", "relative_intensity": null, "raman_active": true, "kinetic_energy": "U 26%, O 24%, F 24%"}, {"frequency_cm-1": 164, "symmetry": "Au", "relative_intensity": 8, "raman_active": false, "kinetic_energy": "O 33%, F 30%"}, {"frequency_cm-1": 175, "symmetry": "Au", "relative_intensity": 7, "raman_active": false, "kinetic_energy": "O 31%, F 26%, C 16%"}, {"frequency_cm-1": 178, "symmetry": "Ag", "relative_intensity": null, "raman_active": true, "kinetic_energy": "F 26%, O 22%, U 16%"}, {"frequency_cm-1": 179, "symmetry": "Au", "relative_intensity": 9, "raman_active": false, "kinetic_energy": "C 46%, H 16%"}, {"frequency_cm-1": 184, "symmetry": "Ag", "relative_intensity": null, "raman_active": true, "kinetic_energy": "O 32%, F 20%, H 19%"}, {"frequency_cm-1": 196, "symmetry": "Ag", "relative_intensity": null, "raman_active": true, "kinetic_energy": "F 44%, O 24%"}, {"frequency_cm-1": 198, "symmetry": "Au", "relative_intensity": 4, "raman_active": false, "kinetic_energy": "F 51%"}, {"frequency_cm-1": 206, "symmetry": "Ag", "relative_intensity": null, "raman_active": true, "kinetic_energy": "F 30%, N 26%, O 21%"}, {"frequency_cm-1": 212, "symmetry": "Au", "relative_intensity": 2, "raman_active": false, "kinetic_energy": "F 37%, O 36%"}, {"frequency_cm-1": 218, "symmetry": "Au", "relative_intensity": 5, "raman_active": false, "kinetic_energy": "F 38%, O 37%, P 16%"}, {"frequency_cm-1": 224, "symmetry": "Ag", "relative_intensity": null, "raman_active": true, "kinetic_energy": "F 67%"}, {"frequency_cm-1": 225, "symmetry": "Au", "relative_intensity": 9, "raman_active": false, "kinetic_energy": "F 73%"}, {"frequency_cm-1": 230, "symmetry": "Ag", "relative_intensity": null, "raman_active": true, "kinetic_energy": "F 37%, O 26%, P 17%"}, {"frequency_cm-1": 237, "symmetry": "Au", "relative_intensity": 22, "raman_active": false, "kinetic_energy": "F 87%", "motion": "stretches U–F"}, {"frequency_cm-1": 249, "symmetry": "Ag", "relative_intensity": null, "raman_active": true, "kinetic_energy": "O 47%, F 27%, P 18%"}, {"frequency_cm-1": 252, "symmetry": "Au", "relative_intensity": 20, "raman_active": false, "kinetic_energy": "O 39%, F 35%"}, {"frequency_cm-1": 263, "symmetry": "Au", "relative_intensity": 11, "raman_active": false, "kinetic_energy": "O 59%, F 16%", "motion": "turns HPO₃ groups"}, {"frequency_cm-1": 265, "symmetry": "Ag", "relative_intensity": null, "raman_active": true, "kinetic_energy": "O 48%, F 33%"}, {"frequency_cm-1": 281, "symmetry": "Au", "relative_intensity": 3, "raman_active": false, "kinetic_energy": "F 74%", "motion": "stretches U–F"}, {"frequency_cm-1": 282, "symmetry": "Ag", "relative_intensity": null, "raman_active": true, "kinetic_energy": "F 61%, O 29%", "motion": "stretches U–F"}, {"frequency_cm-1": 299, "symmetry": "Au", "relative_intensity": 32, "raman_active": false, "kinetic_energy": "F 40%, H 19%, N 19%"}, {"frequency_cm-1": 303, "symmetry": "Ag", "relative_intensity": null, "raman_active": true, "kinetic_energy": "F 72%, O 16%", "motion": "stretches U–F"}, {"frequency_cm-1": 316, "symmetry": "Au", "relative_intensity": 11, "raman_active": false, "kinetic_energy": "H 52%, F 25%", "motion": "bends C₂H₁₀N₂ groups"}, {"frequency_cm-1": 328, "symmetry": "Au", "relative_intensity": 6, "raman_active": false, "kinetic_energy": "F 46%, H 21%"}, {"frequency_cm-1": 330, "symmetry": "Ag", "relative_intensity": null, "raman_active": true, "kinetic_energy": "H 71%, F 20%", "motion": "bends C₂H₁₀N₂ groups"}, {"frequency_cm-1": 353, "symmetry": "Ag", "relative_intensity": null, "raman_active": true, "kinetic_energy": "F 89%", "motion": "stretches U–F"}, {"frequency_cm-1": 363, "symmetry": "Au", "relative_intensity": 25, "raman_active": false, "kinetic_energy": "F 62%, H 28%", "motion": "stretches U–F"}, {"frequency_cm-1": 374, "symmetry": "Ag", "relative_intensity": null, "raman_active": true, "kinetic_energy": "F 85%", "motion": "stretches U–F"}, {"frequency_cm-1": 416, "symmetry": "Au", "relative_intensity": 13, "raman_active": false, "kinetic_energy": "F 75%, O 18%", "motion": "stretches U–F"}, {"frequency_cm-1": 417, "symmetry": "Ag", "relative_intensity": null, "raman_active": true, "kinetic_energy": "F 72%, O 16%", "motion": "stretches U–F"}, {"frequency_cm-1": 459, "symmetry": "Ag", "relative_intensity": null, "raman_active": true, "kinetic_energy": "N 42%, O 20%, H 20%", "motion": "bends C₂H₁₀N₂ groups"}, {"frequency_cm-1": 464, "symmetry": "Au", "relative_intensity": 12, "raman_active": false, "kinetic_energy": "O 83%", "motion": "bends HPO₃ groups"}, {"frequency_cm-1": 482, "symmetry": "Ag", "relative_intensity": null, "raman_active": true, "kinetic_energy": "O 73%", "motion": "bends HPO₃ groups"}, {"frequency_cm-1": 490, "symmetry": "Ag", "relative_intensity": null, "raman_active": true, "kinetic_energy": "O 54%", "motion": "bends HPO₃ groups"}, {"frequency_cm-1": 495, "symmetry": "Au", "relative_intensity": 4, "raman_active": false, "kinetic_energy": "O 64%, P 16%, F 15%", "motion": "bends HPO₃ groups"}, {"frequency_cm-1": 530, "symmetry": "Au", "relative_intensity": 15, "raman_active": false, "kinetic_energy": "O 51%, P 47%", "motion": "bends HPO₃ groups"}, {"frequency_cm-1": 552, "symmetry": "Ag", "relative_intensity": null, "raman_active": true, "kinetic_energy": "O 56%, P 41%", "motion": "bends HPO₃ groups"}, {"frequency_cm-1": 799, "symmetry": "Au", "relative_intensity": 3, "raman_active": false, "kinetic_energy": "H 93%", "motion": "bends C₂H₁₀N₂ groups"}, {"frequency_cm-1": 884, "symmetry": "Ag", "relative_intensity": null, "raman_active": true, "kinetic_energy": "H 65%, C 23%", "motion": "bends C₂H₁₀N₂ groups"}, {"frequency_cm-1": 926, "symmetry": "Ag", "relative_intensity": null, "raman_active": true, "kinetic_energy": "H 70%, C 24%", "motion": "bends C₂H₁₀N₂ groups"}, {"frequency_cm-1": 996, "symmetry": "Au", "relative_intensity": 13, "raman_active": false, "kinetic_energy": "O 47%, H 39%", "motion": "stretches P–O symmetrically"}, {"frequency_cm-1": 1003, "symmetry": "Au", "relative_intensity": 29, "raman_active": false, "kinetic_energy": "H 54%, O 34%", "motion": "bends C₂H₁₀N₂ groups"}, {"frequency_cm-1": 1018, "symmetry": "Ag", "relative_intensity": null, "raman_active": true, "kinetic_energy": "O 55%, H 32%", "motion": "stretches P–O symmetrically"}, {"frequency_cm-1": 1026, "symmetry": "Ag", "relative_intensity": null, "raman_active": true, "kinetic_energy": "P 34%, O 34%, H 32%", "motion": "stretches P–O antisymmetrically"}, {"frequency_cm-1": 1026, "symmetry": "Au", "relative_intensity": 20, "raman_active": false, "kinetic_energy": "H 43%, C 26%, N 21%"}, {"frequency_cm-1": 1032, "symmetry": "Au", "relative_intensity": 19, "raman_active": false, "kinetic_energy": "H 55%, C 16%"}, {"frequency_cm-1": 1035, "symmetry": "Ag", "relative_intensity": null, "raman_active": true, "kinetic_energy": "H 56%, O 24%, P 20%", "motion": "bends HPO₃ groups"}, {"frequency_cm-1": 1041, "symmetry": "Au", "relative_intensity": 10, "raman_active": false, "kinetic_energy": "H 87%", "motion": "bends HPO₃ groups"}, {"frequency_cm-1": 1052, "symmetry": "Ag", "relative_intensity": null, "raman_active": true, "kinetic_energy": "O 45%, H 43%"}, {"frequency_cm-1": 1054, "symmetry": "Au", "relative_intensity": 100, "raman_active": false, "kinetic_energy": "O 57%, P 29%", "motion": "stretches P–O antisymmetrically"}, {"frequency_cm-1": 1066, "symmetry": "Ag", "relative_intensity": null, "raman_active": true, "kinetic_energy": "O 54%, P 25%, H 20%", "motion": "stretches P–O antisymmetrically"}, {"frequency_cm-1": 1073, "symmetry": "Au", "relative_intensity": 5, "raman_active": false, "kinetic_energy": "H 73%", "motion": "bends C₂H₁₀N₂ groups"}, {"frequency_cm-1": 1074, "symmetry": "Ag", "relative_intensity": null, "raman_active": true, "kinetic_energy": "C 50%, H 26%, N 22%", "motion": "stretches C–N"}, {"frequency_cm-1": 1092, "symmetry": "Au", "relative_intensity": 91, "raman_active": false, "kinetic_energy": "O 57%, P 35%", "motion": "stretches P–O antisymmetrically"}, {"frequency_cm-1": 1228, "symmetry": "Ag", "relative_intensity": null, "raman_active": true, "kinetic_energy": "H 51%, C 37%", "motion": "bends C₂H₁₀N₂ groups"}, {"frequency_cm-1": 1259, "symmetry": "Ag", "relative_intensity": null, "raman_active": true, "kinetic_energy": "H 57%, C 34%", "motion": "bends C₂H₁₀N₂ groups"}, {"frequency_cm-1": 1358, "symmetry": "Au", "relative_intensity": 3, "raman_active": false, "kinetic_energy": "H 81%", "motion": "bends C₂H₁₀N₂ groups"}, {"frequency_cm-1": 1362, "symmetry": "Ag", "relative_intensity": null, "raman_active": true, "kinetic_energy": "H 94%", "motion": "bends C₂H₁₀N₂ groups"}, {"frequency_cm-1": 1383, "symmetry": "Au", "relative_intensity": 1, "raman_active": false, "kinetic_energy": "H 76%, C 18%", "motion": "bends C₂H₁₀N₂ groups"}, {"frequency_cm-1": 1449, "symmetry": "Ag", "relative_intensity": null, "raman_active": true, "kinetic_energy": "H 64%, C 33%", "motion": "bends C₂H₁₀N₂ groups"}, {"frequency_cm-1": 1492, "symmetry": "Ag", "relative_intensity": null, "raman_active": true, "kinetic_energy": "H 93%", "motion": "bends C₂H₁₀N₂ groups"}, {"frequency_cm-1": 1502, "symmetry": "Ag", "relative_intensity": null, "raman_active": true, "kinetic_energy": "H 86%", "motion": "bends C₂H₁₀N₂ groups"}, {"frequency_cm-1": 1503, "symmetry": "Au", "relative_intensity": 0, "raman_active": false, "kinetic_energy": "H 93%", "motion": "bends C₂H₁₀N₂ groups"}, {"frequency_cm-1": 1515, "symmetry": "Au", "relative_intensity": 32, "raman_active": false, "kinetic_energy": "H 86%", "motion": "bends C₂H₁₀N₂ groups"}, {"frequency_cm-1": 1620, "symmetry": "Au", "relative_intensity": 14, "raman_active": false, "kinetic_energy": "H 96%", "motion": "bends C₂H₁₀N₂ groups"}, {"frequency_cm-1": 1623, "symmetry": "Ag", "relative_intensity": null, "raman_active": true, "kinetic_energy": "H 96%", "motion": "bends C₂H₁₀N₂ groups"}, {"frequency_cm-1": 1656, "symmetry": "Ag", "relative_intensity": null, "raman_active": true, "kinetic_energy": "H 97%", "motion": "bends C₂H₁₀N₂ groups"}, {"frequency_cm-1": 1657, "symmetry": "Au", "relative_intensity": 6, "raman_active": false, "kinetic_energy": "H 97%", "motion": "bends C₂H₁₀N₂ groups"}, {"frequency_cm-1": 2471, "symmetry": "Au", "relative_intensity": 7, "raman_active": false, "kinetic_energy": "H 97%", "motion": "stretches P–H"}, {"frequency_cm-1": 2478, "symmetry": "Ag", "relative_intensity": null, "raman_active": true, "kinetic_energy": "H 97%", "motion": "stretches P–H"}, {"frequency_cm-1": 3084, "symmetry": "Ag", "relative_intensity": null, "raman_active": true, "kinetic_energy": "H 94%", "motion": "stretches C–H symmetrically"}, {"frequency_cm-1": 3099, "symmetry": "Au", "relative_intensity": 0, "raman_active": false, "kinetic_energy": "H 95%", "motion": "stretches C–H symmetrically"}, {"frequency_cm-1": 3152, "symmetry": "Ag", "relative_intensity": null, "raman_active": true, "kinetic_energy": "H 90%", "motion": "stretches C–H antisymmetrically"}, {"frequency_cm-1": 3171, "symmetry": "Au", "relative_intensity": 0, "raman_active": false, "kinetic_energy": "H 90%", "motion": "stretches C–H antisymmetrically"}, {"frequency_cm-1": 3251, "symmetry": "Au", "relative_intensity": 64, "raman_active": false, "kinetic_energy": "H 95%", "motion": "stretches N–H"}, {"frequency_cm-1": 3256, "symmetry": "Ag", "relative_intensity": null, "raman_active": true, "kinetic_energy": "H 94%", "motion": "stretches N–H"}, {"frequency_cm-1": 3354, "symmetry": "Au", "relative_intensity": 27, "raman_active": false, "kinetic_energy": "H 94%", "motion": "stretches N–H"}, {"frequency_cm-1": 3364, "symmetry": "Ag", "relative_intensity": null, "raman_active": true, "kinetic_energy": "H 95%", "motion": "stretches N–H"}, {"frequency_cm-1": 3400, "symmetry": "Au", "relative_intensity": 52, "raman_active": false, "kinetic_energy": "H 92%", "motion": "stretches N–H antisymmetrically"}, {"frequency_cm-1": 3406, "symmetry": "Ag", "relative_intensity": null, "raman_active": true, "kinetic_energy": "H 92%", "motion": "stretches N–H antisymmetrically"}]}, "ground_state": {"method": "r²SCAN+rVV10", "program": "dft", "energy_above_hull_meV_per_atom": 40, "magnetic_order": "ferromagnetic", "kind_of_order_is_decided_in_this_method": false}, "notes_on_the_results": {"notes": ["The second strongest line, at 1092 cm⁻¹, is 91% as strong as the strongest, so a small error could make them change places.", "The Born charges, as means over directions and each element's atoms, are −0.55 for N, 0.23 for H, 5.33 for U, 0.31 for C, 3.27 for P, −1.91 for O and −1.33 for F. A line's dipole needn't follow from the mean Born charges, since their principal values run from −0.30 to 0.98 for H, from 2.15 to 4.10 for P, from −3.73 to −0.90 for O and from −2.33 to −0.62 for F.", "The remaining notes are on the crystal's structure and ground state.", "The magnetic order is undecided, since the lowest states are too close to rank with confidence.", "The gap depends on the order: in r²SCAN+rVV10 and on the same k-points, another state, with opposed spins and no net moment, has a gap that is 0.05 eV wider."]}, "run_times": {"this_property": ["r²SCAN+rVV10 finite-difference Γ-point phonons with their ground state, 2 runs (32 atoms, spin-polarised): 3.0 h (288 k-points) and 3.8 h (80 k-points) on 16 vCPUs.", "r²SCAN+rVV10 single point with Berry-phase polarisation, 97 runs (32 atoms, 150 k-points, spin-polarised): 3.0 to 14 min each on 16 vCPUs, summing to 12 h.", "HSE06 single point (32 atoms, 36 k-points, spin-polarised): 19 min on 16 vCPUs (Intel Xeon).", "HSE06 DFPT permittivity and Born charges with their ground state (32 atoms, 36 k-points, spin-polarised): 58 min on 32 vCPUs (Intel Xeon).", "Together these used 338 vCPU-hours."]}}